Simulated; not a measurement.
{"material": "amorphous Si₀.₇Al₀.₃O₁.₁₃N₀.₄₈ on GaN", "family": "amorphous insulators on GaN and silicon carbide", "design": {"channel": "GaN", "host": "Si", "guest": "Al", "share": 0.3, "nitrogen": 0.3}, "what": "one periodic stack of amorphous Si₀.₇Al₀.₃O₁.₁₃N₀.₄₈ and GaN(0001), with two interfaces", "formula": "Al15Ga120H18N147O61Si35", "method": "Quenched from the melt with the learned potential PET-MAD, and partly relaxed in r²SCAN with the channel's inner planes held. The barriers use this stack's line-up, HSE06 edges for the channel, and dielectric-dependent PBE0 edges for the vibrating glass. The channel is two mirrored halves, whose backs are capped with hydrogen and face each other across a gap.", "check_against_measurements": {"summary": "Barriers for holes were compared with 18 photoemission values from three groups, mostly of simple oxides on GaN. A change of insulator within one group's values was 0.63 eV off, against 1.03 eV for predicting no change, but among the metal oxides alone it was hardly better than predicting no change. Barriers for electrons failed the same check (1.6 eV off, no better than no change), and oxynitrides, the interface's own dipole and the other properties are unchecked.", "properties": {"barrier for holes": {"bar": "missed, with an error in a change of 0.63 eV, where 0.5 was allowed and predicting no change gives 1.03", "least_change_taken_as_resolved": "0.65 eV"}}, "failed": {"barrier for electrons": "an error in a change of 1.63 eV, against a bar of 0.50 and 1.60 for predicting no change"}}, "known_limit": "Against 12 measured cases on GaN and SiC, ten of this method's conduction edges were within about 0.8 eV, as often high as low. MgO's was about 3 eV too low, and that of an oxide of Al and Ti 1.5 eV too high. So a change in the barrier for electrons between insulators was no better than predicting none.", "caveats": ["By our own rule, a cell is partly crystallised if its cations' strongest Bragg peak is over half a perfect crystal's. Glassy ones have 0.15 to 0.4 of it, and some lie between.", "The hybrid's gaps of these glasses can miss those of real films by about 2 eV either way. Silica's is 9.9 eV against a measured 8.9 (Afanas'ev and Stesmans, 2000), and MgO's barriers on GaN are 2.3 eV for holes and 0.1 for electrons, against a measured 1.2 and 2.8 (Supardan and colleagues, 2019)."], "against_photoemission": "This very pair wasn't compared. In the check's SiO₂ on GaN, the barrier for holes is within 0.1 eV of the median of 2 series of measurements (whose values span 1.2 eV). Nitrogen moves the valence edge, and this design may miss by another amount.", "quench_ps": 13.8, "partly_crystallised": false, "strongest_bragg_peak_of_the_cations": 0.198, "barriers_ev": {"electrons": 2.366, "holes": 1.08}, "r2scan_gap_at_one_k_point_ev": 1.522, "largest_force_left_ev_angstrom": 0.113, "structure_from_learned_potential": {"lattice_angstrom": [[9.567, 5.524, 0.0], [-9.567, 5.524, 0.0], [0.0, 0.0, 47.269]], "sites_fractional": [["Ga", 0.9945, 0.4912, 0.5942], ["Ga", 0.1663, 0.8387, 0.5896], ["Ga", 0.9961, 0.9957, 0.5919], ["Ga", 0.1544, 0.3194, 0.5984], ["Ga", 0.3328, 0.6769, 0.5967], ["Ga", 0.3328, 0.168, 0.5952], ["Ga", 0.5055, 0.5034, 0.5999], ["Ga", 0.6654, 0.8325, 0.5892], ["Ga", 0.496, 0.9932, 0.5883], ["Ga", 0.6597, 0.3296, 0.5912], ["Ga", 0.8393, 0.6603, 0.591], ["Ga", 0.8296, 0.1634, 0.5932], ["N", 0.1622, 0.664, 0.5811], ["N", 0.3387, 0.0073, 0.5782], ["N", 0.1657, 0.1612, 0.5802], ["N", 0.3311, 0.5009, 0.5861], ["N", 0.4984, 0.8294, 0.5776], ["N", 0.4971, 0.3375, 0.5806], ["N", 0.6697, 0.6642, 0.5807], ["N", 0.8317, 0.0003, 0.5787], ["N", 0.6613, 0.1633, 0.5787], ["N", 0.8294, 0.4926, 0.5785], ["N", 0.9968, 0.8315, 0.5779], ["N", 0.9987, 0.3291, 0.58], ["Ga", 0.1663, 0.6651, 0.5391], ["Ga", 0.3342, 0.0026, 0.5373], ["Ga", 0.1672, 0.1668, 0.5392], ["Ga", 0.3331, 0.4995, 0.5415], ["Ga", 0.499, 0.8319, 0.5369], ["Ga", 0.499, 0.3344, 0.5393], ["Ga", 0.6661, 0.6642, 0.5389], ["Ga", 0.8338, 0.0011, 0.5378], ["Ga", 0.6671, 0.167, 0.5376], ["Ga", 0.8334, 0.499, 0.5378], ["Ga", 0.9992, 0.8336, 0.5373], ["Ga", 0.001, 0.333, 0.5392], ["N", 0.0, 0.5, 0.5251], ["N", 0.1667, 0.8333, 0.5251], ["N", 0.0, 0.0, 0.5251], ["N", 0.1667, 0.3333, 0.5251], ["N", 0.3333, 0.6667, 0.5251], ["N", 0.3333, 0.1667, 0.5251], ["N", 0.5, 0.5, 0.5251], ["N", 0.6667, 0.8333, 0.5251], ["N", 0.5, 0.0, 0.5251], ["N", 0.6667, 0.3333, 0.5251], ["N", 0.8333, 0.6667, 0.5251], ["N", 0.8333, 0.1667, 0.5251], ["Ga", 0.0, 0.5, 0.4837], ["Ga", 0.1667, 0.8333, 0.4837], ["Ga", 0.0, 0.0, 0.4837], ["Ga", 0.1667, 0.3333, 0.4837], ["Ga", 0.3333, 0.6667, 0.4837], ["Ga", 0.3333, 0.1667, 0.4837], ["Ga", 0.5, 0.5, 0.4837], ["Ga", 0.6667, 0.8333, 0.4837], ["Ga", 0.5, 0.0, 0.4837], ["Ga", 0.6667, 0.3333, 0.4837], ["Ga", 0.8333, 0.6667, 0.4837], ["Ga", 0.8333, 0.1667, 0.4837], ["N", 0.1667, 0.6667, 0.4701], ["N", 0.3333, 1.0, 0.4701], ["N", 0.1667, 0.1667, 0.4701], ["N", 0.3333, 0.5, 0.4701], ["N", 0.5, 0.8333, 0.4701], ["N", 0.5, 0.3333, 0.4701], ["N", 0.6667, 0.6667, 0.4701], ["N", 0.8333, 1.0, 0.4701], ["N", 0.6667, 0.1667, 0.4701], ["N", 0.8333, 0.5, 0.4701], ["N", 0.0, 0.8333, 0.4701], ["N", 1.0, 0.3333, 0.4701], ["Ga", 0.1667, 0.6667, 0.4287], ["Ga", 0.3333, 1.0, 0.4287], ["Ga", 0.1667, 0.1667, 0.4287], ["Ga", 0.3333, 0.5, 0.4287], ["Ga", 0.5, 0.8333, 0.4287], ["Ga", 0.5, 0.3333, 0.4287], ["Ga", 0.6667, 0.6667, 0.4287], ["Ga", 0.8333, 1.0, 0.4287], ["Ga", 0.6667, 0.1667, 0.4287], ["Ga", 0.8333, 0.5, 0.4287], ["Ga", 0.0, 0.8333, 0.4287], ["Ga", 1.0, 0.3333, 0.4287], ["N", 0.0, 0.5, 0.4152], ["N", 0.1667, 0.8333, 0.4152], ["N", 0.0, 0.0, 0.4152], ["N", 0.1667, 0.3333, 0.4152], ["N", 0.3333, 0.6667, 0.4152], ["N", 0.3333, 0.1667, 0.4152], ["N", 0.5, 0.5, 0.4152], ["N", 0.6667, 0.8333, 0.4152], ["N", 0.5, 0.0, 0.4152], ["N", 0.6667, 0.3333, 0.4152], ["N", 0.8333, 0.6667, 0.4152], ["N", 0.8333, 0.1667, 0.4152], ["Ga", 0.0, 0.5, 0.3738], ["Ga", 0.1667, 0.8333, 0.3738], ["Ga", 0.0, 0.0, 0.3738], ["Ga", 0.1667, 0.3333, 0.3738], ["Ga", 0.3333, 0.6667, 0.3738], ["Ga", 0.3333, 0.1667, 0.3738], ["Ga", 0.5, 0.5, 0.3738], ["Ga", 0.6667, 0.8333, 0.3738], ["Ga", 0.5, 0.0, 0.3738], ["Ga", 0.6667, 0.3333, 0.3738], ["Ga", 0.8333, 0.6667, 0.3738], ["Ga", 0.8333, 0.1667, 0.3738], ["N", 0.1667, 0.6667, 0.3603], ["N", 0.3333, 1.0, 0.3603], ["N", 0.1667, 0.1667, 0.3603], ["N", 0.3333, 0.5, 0.3603], ["N", 0.5, 0.8333, 0.3603], ["N", 0.5, 0.3333, 0.3603], ["N", 0.6667, 0.6667, 0.3603], ["N", 0.8333, 1.0, 0.3603], ["N", 0.6667, 0.1667, 0.3603], ["N", 0.8333, 0.5, 0.3603], ["N", 0.0, 0.8333, 0.3603], ["N", 1.0, 0.3333, 0.3603], ["H", 0.3333, 1.0, 0.3387], ["H", 0.1667, 0.1667, 0.3387], ["H", 0.3333, 0.5, 0.3387], ["H", 0.5, 0.8333, 0.3387], ["H", 0.6667, 0.6667, 0.3387], ["H", 0.6667, 0.1667, 0.3387], ["H", 0.8333, 0.5, 0.3387], ["H", 0.0, 0.8333, 0.3387], ["H", 1.0, 0.3333, 0.3387], ["Ga", 0.0009, 0.4972, 0.0069], ["Ga", 0.1915, 0.8416, 0.9967], ["Ga", 0.003, 0.0043, 0.9985], ["Ga", 0.1685, 0.337, 0.9985], ["Ga", 0.3375, 0.6802, 0.9946], ["Ga", 0.3358, 0.1723, 0.0024], ["Ga", 0.4956, 0.5024, 0.9977], ["Ga", 0.6767, 0.8414, 0.9999], ["Ga", 0.4826, 0.986, 0.9982], ["Ga", 0.6606, 0.3297, 0.0016], ["Ga", 0.8374, 0.6685, 0.0051], ["Ga", 0.8308, 0.1677, 0.9999], ["N", 0.1659, 0.6653, 0.0129], ["N", 0.3338, 0.0087, 0.0158], ["N", 0.1665, 0.1689, 0.0138], ["N", 0.3329, 0.5081, 0.0122], ["N", 0.5074, 0.833, 0.013], ["N", 0.499, 0.3394, 0.0147], ["N", 0.6701, 0.6684, 0.0126], ["N", 0.8408, 0.0069, 0.0143], ["N", 0.657, 0.159, 0.0123], ["N", 0.8339, 0.4991, 0.014], ["N", 0.0103, 0.8355, 0.0101], ["N", 0.0007, 0.332, 0.0145], ["Ga", 0.1696, 0.6686, 0.0548], ["Ga", 0.3342, 0.0015, 0.0557], ["Ga", 0.1667, 0.1673, 0.0547], ["Ga", 0.3333, 0.5017, 0.0534], ["Ga", 0.5004, 0.8327, 0.054], ["Ga", 0.4989, 0.3343, 0.0553], ["Ga", 0.6647, 0.6664, 0.0548], ["Ga", 0.8344, 0.0009, 0.0549], ["Ga", 0.6642, 0.1639, 0.0541], ["Ga", 0.8324, 0.499, 0.0564], ["Ga", 0.0042, 0.8362, 0.0542], ["Ga", 0.0008, 0.3313, 0.0557], ["N", 0.0, 0.5, 0.0685], ["N", 0.1667, 0.8333, 0.0685], ["N", 0.0, 0.0, 0.0685], ["N", 0.1667, 0.3333, 0.0685], ["N", 0.3333, 0.6667, 0.0685], ["N", 0.3333, 0.1667, 0.0685], ["N", 0.5, 0.5, 0.0685], ["N", 0.6667, 0.8333, 0.0685], ["N", 0.5, 0.0, 0.0685], ["N", 0.6667, 0.3333, 0.0685], ["N", 0.8333, 0.6667, 0.0685], ["N", 0.8333, 0.1667, 0.0685], ["Ga", 0.0, 0.5, 0.1099], ["Ga", 0.1667, 0.8333, 0.1099], ["Ga", 0.0, 0.0, 0.1099], ["Ga", 0.1667, 0.3333, 0.1099], ["Ga", 0.3333, 0.6667, 0.1099], ["Ga", 0.3333, 0.1667, 0.1099], ["Ga", 0.5, 0.5, 0.1099], ["Ga", 0.6667, 0.8333, 0.1099], ["Ga", 0.5, 0.0, 0.1099], ["Ga", 0.6667, 0.3333, 0.1099], ["Ga", 0.8333, 0.6667, 0.1099], ["Ga", 0.8333, 0.1667, 0.1099], ["N", 0.1667, 0.6667, 0.1234], ["N", 0.3333, 1.0, 0.1234], ["N", 0.1667, 0.1667, 0.1234], ["N", 0.3333, 0.5, 0.1234], ["N", 0.5, 0.8333, 0.1234], ["N", 0.5, 0.3333, 0.1234], ["N", 0.6667, 0.6667, 0.1234], ["N", 0.8333, 1.0, 0.1234], ["N", 0.6667, 0.1667, 0.1234], ["N", 0.8333, 0.5, 0.1234], ["N", 0.0, 0.8333, 0.1234], ["N", 1.0, 0.3333, 0.1234], ["Ga", 0.1667, 0.6667, 0.1648], ["Ga", 0.3333, 1.0, 0.1648], ["Ga", 0.1667, 0.1667, 0.1648], ["Ga", 0.3333, 0.5, 0.1648], ["Ga", 0.5, 0.8333, 0.1648], ["Ga", 0.5, 0.3333, 0.1648], ["Ga", 0.6667, 0.6667, 0.1648], ["Ga", 0.8333, 1.0, 0.1648], ["Ga", 0.6667, 0.1667, 0.1648], ["Ga", 0.8333, 0.5, 0.1648], ["Ga", 0.0, 0.8333, 0.1648], ["Ga", 1.0, 0.3333, 0.1648], ["N", 0.0, 0.5, 0.1784], ["N", 0.1667, 0.8333, 0.1784], ["N", 0.0, 0.0, 0.1784], ["N", 0.1667, 0.3333, 0.1784], ["N", 0.3333, 0.6667, 0.1784], ["N", 0.3333, 0.1667, 0.1784], ["N", 0.5, 0.5, 0.1784], ["N", 0.6667, 0.8333, 0.1784], ["N", 0.5, 0.0, 0.1784], ["N", 0.6667, 0.3333, 0.1784], ["N", 0.8333, 0.6667, 0.1784], ["N", 0.8333, 0.1667, 0.1784], ["Ga", 0.0, 0.5, 0.2198], ["Ga", 0.1667, 0.8333, 0.2198], ["Ga", 0.0, 0.0, 0.2198], ["Ga", 0.1667, 0.3333, 0.2198], ["Ga", 0.3333, 0.6667, 0.2198], ["Ga", 0.3333, 0.1667, 0.2198], ["Ga", 0.5, 0.5, 0.2198], ["Ga", 0.6667, 0.8333, 0.2198], ["Ga", 0.5, 0.0, 0.2198], ["Ga", 0.6667, 0.3333, 0.2198], ["Ga", 0.8333, 0.6667, 0.2198], ["Ga", 0.8333, 0.1667, 0.2198], ["N", 0.1667, 0.6667, 0.2333], ["N", 0.3333, 1.0, 0.2333], ["N", 0.1667, 0.1667, 0.2333], ["N", 0.3333, 0.5, 0.2333], ["N", 0.5, 0.8333, 0.2333], ["N", 0.5, 0.3333, 0.2333], ["N", 0.6667, 0.6667, 0.2333], ["N", 0.8333, 1.0, 0.2333], ["N", 0.6667, 0.1667, 0.2333], ["N", 0.8333, 0.5, 0.2333], ["N", 0.0, 0.8333, 0.2333], ["N", 1.0, 0.3333, 0.2333], ["H", 0.3333, 1.0, 0.2549], ["H", 0.1667, 0.1667, 0.2549], ["H", 0.3333, 0.5, 0.2549], ["H", 0.5, 0.8333, 0.2549], ["H", 0.6667, 0.6667, 0.2549], ["H", 0.6667, 0.1667, 0.2549], ["H", 0.8333, 0.5, 0.2549], ["H", 0.0, 0.8333, 0.2549], ["H", 1.0, 0.3333, 0.2549], ["O", 0.5351, 0.1687, 0.7705], ["N", 0.9306, 0.7614, 0.7214], ["N", 0.3043, 0.5623, 0.7907], ["O", 0.8859, 0.0711, 0.6735], ["Si", 0.2066, 0.1429, 0.881], ["O", 0.1591, 0.7148, 0.72], ["Si", 0.7972, 0.3178, 0.6439], ["Si", 0.5252, 0.815, 0.6503], ["N", 0.2411, 0.1904, 0.9159], ["Si", 0.1317, 0.5624, 0.7299], ["Si", 0.7807, 0.5684, 0.8536], ["O", 0.1179, 0.8459, 0.7625], ["Al", 0.4504, 0.3545, 0.8427], ["N", 0.7416, 0.3342, 0.7296], ["N", 0.67, 0.0495, 0.8231], ["N", 0.3677, 0.3944, 0.6812], ["N", 0.5577, 0.5824, 0.8002], ["N", 0.4208, 0.3039, 0.8025], ["O", 0.5646, 0.0774, 0.8734], ["N", 0.9379, 0.4663, 0.6323], ["O", 0.658, 0.3641, 0.9649], ["O", 0.8494, 0.2242, 0.9639], ["N", 0.5204, 0.8967, 0.9162], ["O", 0.4459, 0.4254, 0.7489], ["Al", 0.3588, 0.7862, 0.9373], ["O", 0.3508, 0.2106, 0.8635], ["O", 0.8039, 0.2884, 0.8539], ["Al", 0.3291, 0.4738, 0.9428], ["O", 0.132, 0.09, 0.6719], ["Si", 0.1001, 0.8192, 0.7278], ["Si", 0.5266, 0.4372, 0.7813], ["Si", 0.9556, 0.4204, 0.8456], ["O", 0.7851, 0.6914, 0.8349], ["Al", 0.5213, 0.3296, 0.6526], ["O", 0.0159, 0.4438, 0.7087], ["O", 0.1355, 0.2389, 0.8703], ["N", 0.5648, 0.518, 0.6393], ["O", 0.9603, 0.3798, 0.9192], ["O", 0.2601, 0.4768, 0.9042], ["N", 0.9296, 0.5599, 0.8424], ["N", 0.1107, 0.2448, 0.6349], ["O", 0.6555, 0.8656, 0.8654], ["Si", 0.6997, 0.315, 0.7638], ["Si", 0.4161, 0.5739, 0.8181], ["O", 0.3457, 0.9558, 0.67], ["O", 0.6111, 0.5536, 0.6985], ["Si", 0.7308, 0.717, 0.8056], ["O", 0.7838, 0.7826, 0.6764], ["O", 0.4027, 0.0605, 0.9171], ["O", 0.8318, 0.7418, 0.7803], ["O", 0.406, 0.8432, 0.7723], ["Al", 0.1392, 0.8312, 0.8969], ["Si", 0.3667, 0.0376, 0.6996], ["Al", 0.6198, 0.1972, 0.7054], ["O", 0.6715, 0.4397, 0.7738], ["N", 0.197, 0.7352, 0.809], ["O", 0.5245, 0.336, 0.9199], ["N", 0.4904, 0.4916, 0.958], ["Si", 0.9459, 0.5985, 0.6528], ["Si", 0.0121, 0.0898, 0.6527], ["N", 0.4784, 0.2293, 0.6913], ["N", 0.7684, 0.2485, 0.6791], ["O", 0.7184, 0.8551, 0.8103], ["N", 0.3574, 0.4704, 0.8469], ["Si", 0.0224, 0.1527, 0.7697], ["Si", 0.6069, 0.4494, 0.9456], ["Al", 0.5177, 0.9901, 0.7533], ["Al", 0.116, 0.5212, 0.9078], ["Al", 0.683, 0.9102, 0.9013], ["O", 0.3648, 0.224, 0.6335], ["O", 0.1607, 0.7643, 0.8655], ["O", 0.0556, 0.8372, 0.8193], ["Al", 0.1031, 0.4397, 0.7869], ["O", 0.9919, 0.0194, 0.7531], ["N", 0.381, 0.7972, 0.6315], ["N", 0.0123, 0.0252, 0.9577], ["O", 0.3327, 0.6281, 0.9544], ["N", 0.79, 0.1696, 0.6309], ["Al", 0.3041, 0.4645, 0.7548], ["O", 0.7521, 0.5923, 0.9381], ["O", 0.6496, 0.311, 0.6324], ["O", 0.8775, 0.6799, 0.6314], ["N", 0.1404, 0.3143, 0.7665], ["O", 0.2001, 0.7057, 0.9154], ["N", 0.841, 0.52, 0.6803], ["Al", 0.2524, 0.2533, 0.6576], ["Si", 0.6322, 0.8875, 0.8334], ["Si", 0.2197, 0.4086, 0.8709], ["O", 0.5459, 0.1906, 0.8268], ["O", 0.4802, 0.6824, 0.6707], ["O", 0.2167, 0.9734, 0.7152], ["Si", 0.8391, 0.2233, 0.93], ["O", 0.8093, 0.632, 0.885], ["O", 0.6483, 0.8115, 0.629], ["Si", 0.3857, 0.191, 0.9281], ["O", 0.3056, 0.0181, 0.798], ["O", 0.094, 0.4607, 0.8689], ["N", 0.8368, 0.0735, 0.9176], ["O", 0.9342, 0.9517, 0.6302], ["Si", 0.5465, 0.0568, 0.908], ["O", 0.6845, 0.0324, 0.7637], ["O", 0.6833, 0.1947, 0.9202], ["O", 0.0051, 0.7786, 0.9216], ["O", 0.1312, 0.9763, 0.8814], ["O", 0.6286, 0.4354, 0.851], ["O", 0.0651, 0.5282, 0.7614], ["N", 0.1784, 0.3229, 0.959], ["Si", 0.2565, 0.8373, 0.6473], ["Si", 0.7606, 0.1168, 0.7917], ["Si", 0.7705, 0.7115, 0.7063], ["N", 0.4918, 0.0278, 0.7184], ["Si", 0.1629, 0.1723, 0.948], ["O", 0.3132, 0.1598, 0.9614], ["Al", 0.7922, 0.7777, 0.6415], ["O", 0.79, 0.2784, 0.786], ["O", 0.726, 0.8823, 0.9629], ["O", 0.1131, 0.7031, 0.6588], ["Si", 0.5021, 0.5482, 0.6701], ["Si", 0.3368, 0.7319, 0.7967], ["O", 0.912, 0.1274, 0.794], ["N", 0.3392, 0.8611, 0.971], ["Si", 0.445, 0.1656, 0.8001], ["O", 0.1988, 0.906, 0.6251], ["Al", 0.8714, 0.8383, 0.75], ["Si", 0.6488, 0.159, 0.8458], ["Si", 0.7643, 0.0993, 0.6636], ["Si", 0.8431, 0.7094, 0.915], ["Si", 0.0817, 0.7204, 0.8363], ["Al", 0.4699, 0.3796, 0.7104], ["O", 0.7961, 0.8322, 0.9156], ["O", 0.025, 0.3928, 0.8189], ["O", 0.4602, 0.7512, 0.8234], ["O", 0.7147, 0.7745, 0.7307], ["Si", 0.8553, 0.9677, 0.9414], ["O", 0.274, 0.5544, 0.7288], ["Si", 0.1689, 0.8649, 0.7944], ["Si", 0.8592, 0.4098, 0.7017], ["O", 0.6106, 0.9616, 0.6671]]}, "structure_after_r2scan": {"lattice_angstrom": [[9.567, 5.524, 0.0], [-9.567, 5.524, 0.0], [0.0, 0.0, 47.269]], "sites_fractional": [["Ga", 0.9955, 0.4904, 0.5936], ["Ga", 0.1672, 0.8386, 0.5898], ["Ga", 0.9942, 0.9936, 0.5931], ["Ga", 0.1514, 0.3153, 0.5986], ["Ga", 0.331, 0.6757, 0.5973], ["Ga", 0.3335, 0.1702, 0.5951], ["Ga", 0.5073, 0.5051, 0.6002], ["Ga", 0.6652, 0.8345, 0.5902], ["Ga", 0.4987, 0.9974, 0.5877], ["Ga", 0.6617, 0.3304, 0.5926], ["Ga", 0.8422, 0.6609, 0.591], ["Ga", 0.8304, 0.1668, 0.5948], ["N", 0.1632, 0.6647, 0.5807], ["N", 0.3386, 0.0081, 0.5786], ["N", 0.1647, 0.1591, 0.5803], ["N", 0.3311, 0.4997, 0.5865], ["N", 0.4975, 0.8304, 0.5783], ["N", 0.4993, 0.3391, 0.5811], ["N", 0.6718, 0.6666, 0.5813], ["N", 0.8313, 0.0021, 0.5795], ["N", 0.6635, 0.1663, 0.5788], ["N", 0.8293, 0.4925, 0.5785], ["N", 0.9981, 0.8321, 0.5781], ["N", 0.9992, 0.3282, 0.5798], ["Ga", 0.1664, 0.6652, 0.5391], ["Ga", 0.334, 0.0027, 0.5376], ["Ga", 0.1668, 0.1663, 0.5393], ["Ga", 0.3327, 0.4991, 0.5417], ["Ga", 0.499, 0.8317, 0.5374], ["Ga", 0.4998, 0.3348, 0.5396], ["Ga", 0.6665, 0.6648, 0.5392], ["Ga", 0.8339, 0.0017, 0.5385], ["Ga", 0.6678, 0.168, 0.5379], ["Ga", 0.833, 0.4987, 0.5379], ["Ga", 0.9993, 0.8338, 0.5376], ["Ga", 0.0008, 0.3324, 0.5392], ["N", 0.0, 0.5, 0.5251], ["N", 0.1667, 0.8333, 0.5251], ["N", 0.0, 0.0, 0.5251], ["N", 0.1667, 0.3333, 0.5251], ["N", 0.3333, 0.6667, 0.5251], ["N", 0.3333, 0.1667, 0.5251], ["N", 0.5, 0.5, 0.5251], ["N", 0.6667, 0.8333, 0.5251], ["N", 0.5, 0.0, 0.5251], ["N", 0.6667, 0.3333, 0.5251], ["N", 0.8333, 0.6667, 0.5251], ["N", 0.8333, 0.1667, 0.5251], ["Ga", 0.0, 0.5, 0.4837], ["Ga", 0.1667, 0.8333, 0.4837], ["Ga", 0.0, 0.0, 0.4837], ["Ga", 0.1667, 0.3333, 0.4837], ["Ga", 0.3333, 0.6667, 0.4837], ["Ga", 0.3333, 0.1667, 0.4837], ["Ga", 0.5, 0.5, 0.4837], ["Ga", 0.6667, 0.8333, 0.4837], ["Ga", 0.5, 0.0, 0.4837], ["Ga", 0.6667, 0.3333, 0.4837], ["Ga", 0.8333, 0.6667, 0.4837], ["Ga", 0.8333, 0.1667, 0.4837], ["N", 0.1667, 0.6667, 0.4701], ["N", 0.3333, 1.0, 0.4701], ["N", 0.1667, 0.1667, 0.4701], ["N", 0.3333, 0.5, 0.4701], ["N", 0.5, 0.8333, 0.4701], ["N", 0.5, 0.3333, 0.4701], ["N", 0.6667, 0.6667, 0.4701], ["N", 0.8333, 1.0, 0.4701], ["N", 0.6667, 0.1667, 0.4701], ["N", 0.8333, 0.5, 0.4701], ["N", 0.0, 0.8333, 0.4701], ["N", 1.0, 0.3333, 0.4701], ["Ga", 0.1667, 0.6667, 0.4287], ["Ga", 0.3333, 1.0, 0.4287], ["Ga", 0.1667, 0.1667, 0.4287], ["Ga", 0.3333, 0.5, 0.4287], ["Ga", 0.5, 0.8333, 0.4287], ["Ga", 0.5, 0.3333, 0.4287], ["Ga", 0.6667, 0.6667, 0.4287], ["Ga", 0.8333, 1.0, 0.4287], ["Ga", 0.6667, 0.1667, 0.4287], ["Ga", 0.8333, 0.5, 0.4287], ["Ga", 0.0, 0.8333, 0.4287], ["Ga", 1.0, 0.3333, 0.4287], ["N", 0.0, 0.5, 0.4152], ["N", 0.1667, 0.8333, 0.4152], ["N", 0.0, 0.0, 0.4152], ["N", 0.1667, 0.3333, 0.4152], ["N", 0.3333, 0.6667, 0.4152], ["N", 0.3333, 0.1667, 0.4152], ["N", 0.5, 0.5, 0.4152], ["N", 0.6667, 0.8333, 0.4152], ["N", 0.5, 0.0, 0.4152], ["N", 0.6667, 0.3333, 0.4152], ["N", 0.8333, 0.6667, 0.4152], ["N", 0.8333, 0.1667, 0.4152], ["Ga", 0.0, 0.5, 0.3738], ["Ga", 0.1667, 0.8333, 0.3738], ["Ga", 0.0, 0.0, 0.3738], ["Ga", 0.1667, 0.3333, 0.3738], ["Ga", 0.3333, 0.6667, 0.3738], ["Ga", 0.3333, 0.1667, 0.3738], ["Ga", 0.5, 0.5, 0.3738], ["Ga", 0.6667, 0.8333, 0.3738], ["Ga", 0.5, 0.0, 0.3738], ["Ga", 0.6667, 0.3333, 0.3738], ["Ga", 0.8333, 0.6667, 0.3738], ["Ga", 0.8333, 0.1667, 0.3738], ["N", 0.1667, 0.6667, 0.3603], ["N", 0.3333, 1.0, 0.3603], ["N", 0.1667, 0.1667, 0.3603], ["N", 0.3333, 0.5, 0.3603], ["N", 0.5, 0.8333, 0.3603], ["N", 0.5, 0.3333, 0.3603], ["N", 0.6667, 0.6667, 0.3603], ["N", 0.8333, 1.0, 0.3603], ["N", 0.6667, 0.1667, 0.3603], ["N", 0.8333, 0.5, 0.3603], ["N", 0.0, 0.8333, 0.3603], ["N", 1.0, 0.3333, 0.3603], ["H", 0.3333, 1.0, 0.3387], ["H", 0.1667, 0.1667, 0.3387], ["H", 0.3333, 0.5, 0.3387], ["H", 0.5, 0.8333, 0.3387], ["H", 0.6667, 0.6667, 0.3387], ["H", 0.6667, 0.1667, 0.3387], ["H", 0.8333, 0.5, 0.3387], ["H", 0.0, 0.8333, 0.3387], ["H", 1.0, 0.3333, 0.3387], ["Ga", 0.9998, 0.4966, 0.0067], ["Ga", 0.1905, 0.8408, 0.9968], ["Ga", 0.002, 0.0033, 0.9986], ["Ga", 0.1674, 0.3352, 0.9987], ["Ga", 0.336, 0.6784, 0.9949], ["Ga", 0.3354, 0.1714, 0.0023], ["Ga", 0.4944, 0.5013, 0.998], ["Ga", 0.6758, 0.8402, 0.0003], ["Ga", 0.4811, 0.9845, 0.998], ["Ga", 0.659, 0.3276, 0.0017], ["Ga", 0.8355, 0.6676, 0.0044], ["Ga", 0.8298, 0.1666, 0.0001], ["N", 0.1651, 0.6644, 0.0131], ["N", 0.3333, 0.0079, 0.0158], ["N", 0.1662, 0.1676, 0.0139], ["N", 0.3317, 0.5065, 0.0125], ["N", 0.5062, 0.8317, 0.013], ["N", 0.4981, 0.3384, 0.0149], ["N", 0.6688, 0.6673, 0.0129], ["N", 0.8403, 0.0062, 0.0144], ["N", 0.6566, 0.158, 0.0125], ["N", 0.8322, 0.4982, 0.0137], ["N", 0.0086, 0.834, 0.0103], ["N", 0.9997, 0.3313, 0.0144], ["Ga", 0.1694, 0.6684, 0.0548], ["Ga", 0.3341, 0.0016, 0.0556], ["Ga", 0.1666, 0.167, 0.0546], ["Ga", 0.333, 0.5015, 0.0534], ["Ga", 0.5003, 0.8327, 0.054], ["Ga", 0.4986, 0.3341, 0.0552], ["Ga", 0.6646, 0.6663, 0.0548], ["Ga", 0.8345, 0.001, 0.0549], ["Ga", 0.6639, 0.1635, 0.0541], ["Ga", 0.8321, 0.4991, 0.0561], ["Ga", 0.0039, 0.8357, 0.0539], ["Ga", 0.0008, 0.3312, 0.0556], ["N", 0.0, 0.5, 0.0685], ["N", 0.1667, 0.8333, 0.0685], ["N", 0.0, 0.0, 0.0685], ["N", 0.1667, 0.3333, 0.0685], ["N", 0.3333, 0.6667, 0.0685], ["N", 0.3333, 0.1667, 0.0685], ["N", 0.5, 0.5, 0.0685], ["N", 0.6667, 0.8333, 0.0685], ["N", 0.5, 0.0, 0.0685], ["N", 0.6667, 0.3333, 0.0685], ["N", 0.8333, 0.6667, 0.0685], ["N", 0.8333, 0.1667, 0.0685], ["Ga", 0.0, 0.5, 0.1099], ["Ga", 0.1667, 0.8333, 0.1099], ["Ga", 0.0, 0.0, 0.1099], ["Ga", 0.1667, 0.3333, 0.1099], ["Ga", 0.3333, 0.6667, 0.1099], ["Ga", 0.3333, 0.1667, 0.1099], ["Ga", 0.5, 0.5, 0.1099], ["Ga", 0.6667, 0.8333, 0.1099], ["Ga", 0.5, 0.0, 0.1099], ["Ga", 0.6667, 0.3333, 0.1099], ["Ga", 0.8333, 0.6667, 0.1099], ["Ga", 0.8333, 0.1667, 0.1099], ["N", 0.1667, 0.6667, 0.1234], ["N", 0.3333, 1.0, 0.1234], ["N", 0.1667, 0.1667, 0.1234], ["N", 0.3333, 0.5, 0.1234], ["N", 0.5, 0.8333, 0.1234], ["N", 0.5, 0.3333, 0.1234], ["N", 0.6667, 0.6667, 0.1234], ["N", 0.8333, 1.0, 0.1234], ["N", 0.6667, 0.1667, 0.1234], ["N", 0.8333, 0.5, 0.1234], ["N", 0.0, 0.8333, 0.1234], ["N", 1.0, 0.3333, 0.1234], ["Ga", 0.1667, 0.6667, 0.1648], ["Ga", 0.3333, 1.0, 0.1648], ["Ga", 0.1667, 0.1667, 0.1648], ["Ga", 0.3333, 0.5, 0.1648], ["Ga", 0.5, 0.8333, 0.1648], ["Ga", 0.5, 0.3333, 0.1648], ["Ga", 0.6667, 0.6667, 0.1648], ["Ga", 0.8333, 1.0, 0.1648], ["Ga", 0.6667, 0.1667, 0.1648], ["Ga", 0.8333, 0.5, 0.1648], ["Ga", 0.0, 0.8333, 0.1648], ["Ga", 1.0, 0.3333, 0.1648], ["N", 0.0, 0.5, 0.1784], ["N", 0.1667, 0.8333, 0.1784], ["N", 0.0, 0.0, 0.1784], ["N", 0.1667, 0.3333, 0.1784], ["N", 0.3333, 0.6667, 0.1784], ["N", 0.3333, 0.1667, 0.1784], ["N", 0.5, 0.5, 0.1784], ["N", 0.6667, 0.8333, 0.1784], ["N", 0.5, 0.0, 0.1784], ["N", 0.6667, 0.3333, 0.1784], ["N", 0.8333, 0.6667, 0.1784], ["N", 0.8333, 0.1667, 0.1784], ["Ga", 0.0, 0.5, 0.2198], ["Ga", 0.1667, 0.8333, 0.2198], ["Ga", 0.0, 0.0, 0.2198], ["Ga", 0.1667, 0.3333, 0.2198], ["Ga", 0.3333, 0.6667, 0.2198], ["Ga", 0.3333, 0.1667, 0.2198], ["Ga", 0.5, 0.5, 0.2198], ["Ga", 0.6667, 0.8333, 0.2198], ["Ga", 0.5, 0.0, 0.2198], ["Ga", 0.6667, 0.3333, 0.2198], ["Ga", 0.8333, 0.6667, 0.2198], ["Ga", 0.8333, 0.1667, 0.2198], ["N", 0.1667, 0.6667, 0.2333], ["N", 0.3333, 1.0, 0.2333], ["N", 0.1667, 0.1667, 0.2333], ["N", 0.3333, 0.5, 0.2333], ["N", 0.5, 0.8333, 0.2333], ["N", 0.5, 0.3333, 0.2333], ["N", 0.6667, 0.6667, 0.2333], ["N", 0.8333, 1.0, 0.2333], ["N", 0.6667, 0.1667, 0.2333], ["N", 0.8333, 0.5, 0.2333], ["N", 0.0, 0.8333, 0.2333], ["N", 1.0, 0.3333, 0.2333], ["H", 0.3333, 1.0, 0.2549], ["H", 0.1667, 0.1667, 0.2549], ["H", 0.3333, 0.5, 0.2549], ["H", 0.5, 0.8333, 0.2549], ["H", 0.6667, 0.6667, 0.2549], ["H", 0.6667, 0.1667, 0.2549], ["H", 0.8333, 0.5, 0.2549], ["H", 0.0, 0.8333, 0.2549], ["H", 1.0, 0.3333, 0.2549], ["O", 0.5285, 0.1574, 0.7712], ["N", 0.9211, 0.7455, 0.7219], ["N", 0.2973, 0.5504, 0.7914], ["O", 0.8771, 0.0609, 0.6729], ["Si", 0.1984, 0.1329, 0.8815], ["O", 0.1542, 0.7047, 0.7213], ["Si", 0.7987, 0.3298, 0.6476], ["Si", 0.5156, 0.8068, 0.6512], ["N", 0.2386, 0.1855, 0.916], ["Si", 0.126, 0.552, 0.7308], ["Si", 0.7704, 0.5553, 0.8548], ["O", 0.1047, 0.8304, 0.7632], ["Al", 0.4414, 0.3418, 0.8429], ["N", 0.7352, 0.3232, 0.7307], ["N", 0.6636, 0.0379, 0.8239], ["N", 0.371, 0.3873, 0.6801], ["N", 0.5506, 0.57, 0.8014], ["N", 0.4122, 0.2915, 0.803], ["O", 0.5576, 0.0671, 0.8739], ["N", 0.9445, 0.4661, 0.6313], ["O", 0.6431, 0.3475, 0.9648], ["O", 0.8459, 0.2175, 0.9639], ["N", 0.5171, 0.8899, 0.9171], ["O", 0.4392, 0.4137, 0.7494], ["Al", 0.354, 0.781, 0.9375], ["O", 0.3409, 0.198, 0.8636], ["O", 0.796, 0.277, 0.8543], ["Al", 0.3259, 0.4706, 0.9431], ["O", 0.1248, 0.0822, 0.6722], ["Si", 0.092, 0.8069, 0.7284], ["Si", 0.5197, 0.4255, 0.7822], ["Si", 0.9474, 0.4097, 0.8462], ["O", 0.7762, 0.6817, 0.8369], ["Al", 0.5188, 0.3293, 0.6539], ["O", 0.0101, 0.4354, 0.7094], ["O", 0.1263, 0.2286, 0.8711], ["N", 0.575, 0.5306, 0.6402], ["O", 0.9564, 0.3716, 0.9194], ["O", 0.2552, 0.4695, 0.9046], ["N", 0.92, 0.5487, 0.8436], ["N", 0.1026, 0.2313, 0.6344], ["O", 0.6466, 0.8534, 0.8662], ["Si", 0.6928, 0.3035, 0.7649], ["Si", 0.409, 0.5625, 0.8188], ["O", 0.3391, 0.9488, 0.6709], ["O", 0.6082, 0.5494, 0.6999], ["Si", 0.7231, 0.7041, 0.807], ["O", 0.7786, 0.7743, 0.6766], ["O", 0.402, 0.0575, 0.918], ["O", 0.822, 0.7236, 0.7816], ["O", 0.3982, 0.8322, 0.7735], ["Al", 0.1308, 0.8203, 0.8974], ["Si", 0.359, 0.0276, 0.7008], ["Al", 0.6105, 0.1832, 0.707], ["O", 0.6644, 0.4279, 0.775], ["N", 0.1893, 0.7241, 0.81], ["O", 0.5212, 0.3346, 0.9195], ["N", 0.4865, 0.4869, 0.9584], ["Si", 0.9456, 0.593, 0.6518], ["Si", 0.0022, 0.0751, 0.6525], ["N", 0.4728, 0.2202, 0.6928], ["N", 0.7601, 0.2307, 0.6816], ["O", 0.7111, 0.8427, 0.8112], ["N", 0.3502, 0.4592, 0.8476], ["Si", 0.0169, 0.1403, 0.771], ["Si", 0.6015, 0.4425, 0.9461], ["Al", 0.5102, 0.9775, 0.7543], ["Al", 0.1112, 0.5132, 0.9078], ["Al", 0.678, 0.901, 0.9018], ["O", 0.3647, 0.2269, 0.6335], ["O", 0.1518, 0.754, 0.8661], ["O", 0.0473, 0.8263, 0.8199], ["Al", 0.0946, 0.4261, 0.7875], ["O", 0.9893, 0.0042, 0.7559], ["N", 0.368, 0.7816, 0.6333], ["N", 0.0116, 0.021, 0.9579], ["O", 0.3291, 0.6242, 0.9552], ["N", 0.7883, 0.1772, 0.6321], ["Al", 0.2969, 0.4525, 0.7555], ["O", 0.7506, 0.5867, 0.9409], ["O", 0.648, 0.3135, 0.6334], ["O", 0.8735, 0.6713, 0.6317], ["N", 0.1337, 0.3018, 0.7673], ["O", 0.194, 0.6972, 0.9159], ["N", 0.8284, 0.4803, 0.6758], ["Al", 0.2444, 0.2441, 0.6574], ["Si", 0.6248, 0.8757, 0.8341], ["Si", 0.2126, 0.3985, 0.8714], ["O", 0.5342, 0.1747, 0.8274], ["O", 0.4774, 0.6794, 0.673], ["O", 0.2077, 0.9623, 0.7161], ["Si", 0.8356, 0.2147, 0.93], ["O", 0.7913, 0.6103, 0.887], ["O", 0.6358, 0.8027, 0.6296], ["Si", 0.3841, 0.188, 0.9281], ["O", 0.2959, 0.0062, 0.798], ["O", 0.0867, 0.4506, 0.8695], ["N", 0.8324, 0.0641, 0.9179], ["O", 0.922, 0.9363, 0.6304], ["Si", 0.5425, 0.0492, 0.9085], ["O", 0.6772, 0.0209, 0.7645], ["O", 0.6805, 0.1872, 0.9203], ["O", 0.9969, 0.7648, 0.922], ["O", 0.1225, 0.9663, 0.8828], ["O", 0.6192, 0.422, 0.8512], ["O", 0.0582, 0.5159, 0.7622], ["N", 0.1765, 0.3191, 0.9594], ["Si", 0.2491, 0.8285, 0.6486], ["Si", 0.753, 0.1052, 0.7925], ["Si", 0.7646, 0.7116, 0.7073], ["N", 0.4814, 0.0144, 0.7196], ["Si", 0.1615, 0.169, 0.9481], ["O", 0.3119, 0.1581, 0.9616], ["Al", 0.7656, 0.7468, 0.6417], ["O", 0.7828, 0.2672, 0.7872], ["O", 0.7274, 0.874, 0.9635], ["O", 0.1043, 0.7017, 0.662], ["Si", 0.5016, 0.5473, 0.6712], ["Si", 0.3281, 0.7193, 0.7975], ["O", 0.905, 0.1168, 0.7948], ["N", 0.3369, 0.8594, 0.9711], ["Si", 0.4358, 0.153, 0.8005], ["O", 0.1926, 0.8957, 0.6258], ["Al", 0.8684, 0.8242, 0.7518], ["Si", 0.6407, 0.1476, 0.8462], ["Si", 0.7576, 0.0934, 0.6632], ["Si", 0.8348, 0.6971, 0.9159], ["Si", 0.0722, 0.7091, 0.8369], ["Al", 0.4663, 0.3718, 0.711], ["O", 0.7909, 0.822, 0.916], ["O", 0.0186, 0.3839, 0.8197], ["O", 0.4523, 0.7395, 0.8243], ["O", 0.7147, 0.7765, 0.7322], ["Si", 0.8539, 0.9601, 0.9415], ["O", 0.2674, 0.5425, 0.7295], ["Si", 0.1602, 0.8521, 0.7949], ["Si", 0.8506, 0.3881, 0.7024], ["O", 0.603, 0.9559, 0.6667]]}, "definitions": "The barrier for holes is the channel's valence edge less the insulator's, and that for electrons is the insulator's conduction edge less the channel's. By our own rule, the glass's valence edge passes over one filled level for every 20 anions, which in oxides usually puts it 0.2 to 0.7 eV under the highest, and with nitrogen can put it further. Its conduction edge passes over up to as many empty levels that are spread over fewer than ten atoms.", "run_times": ["r²SCAN and HSE06 on the channel's crystal (4 atoms): 11 s on 16 vCPUs (Intel Xeon).", "melt, quench and vibrations of the glass with PET-MAD, 6 runs (123 atoms): 1,750 to 4,519 s each on 4 vCPUs (AMD EPYC, Intel Xeon).", "r²SCAN relaxation of the glass in the DFT code, 6 runs (123 atoms): 92 to 178 s each on 16 vCPUs (AMD EPYC, Intel Xeon).", "levels of the glass in the DFT code, once with HSE06 and twice with dielectric-dependent PBE0, 6 runs (123 atoms): 161 to 270 s each on 16 vCPUs (AMD EPYC, Intel Xeon).", "melt and quench of the insulator on the channel with PET-MAD, 10 runs (306 atoms): 695 to 3,487 s each on 16 vCPUs (AMD EPYC, Intel Xeon).", "r²SCAN relaxation of the stack in the DFT code, 10 runs (396 atoms): 318 to 1,191 s each on 16 vCPUs (AMD EPYC, Intel Xeon)."]}